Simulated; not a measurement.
{"formula": "NaCu2MnBr6", "space_group": "C2/c", "property": "magnetic ordering temperature, exchange couplings and magnons", "method": {"name": "r²SCAN linear response, with a classical Monte Carlo", "program": "The DFT code and UppASD 6.0.2"}, "notes": ["The spins are turned slightly, with all the electrons free to relax, and the energy is mapped on E = −Σ J e·e over pairs of unit vectors, so a positive J favours parallel spins.", "The response leaves out the U with which the crystal was relaxed.", "The Curie–Weiss temperature is much rougher than an ordering temperature, and can have the wrong sign where couplings compete.", "A coupling's neighbours are the number of such pairs that an atom of its first site has, on average.", "The remaining notes are on the crystal's structure and ground state.", "r²SCAN binds monovalent Cu in halides too weakly against divalent Cu and the metal, by 0.3 to 0.5 eV for each Cu atom in our tests against measurement. So it makes the real CuCl, CuBr and CuI unstable, and halides with less Cu too stable.", "r²SCAN+U+rVV10 can choose the wrong magnetic order, or give one to a crystal that really has none."], "caution": "Some of these results are doubtful; see the notes after them.", "structure": {"cell": {"a": 12.531, "b": 12.147, "c": 6.839, "beta": 100.05}, "sites": [["Na", "4e", 0, 0.0852, 0.25], ["Cu", "8f", 0.1746, 0.4151, 0.2936], ["Mn", "4e", 0, 0.74, 0.25], ["Br", "8f", 0.1203, 0.2556, 0.0998], ["Br", "8f", 0.1263, 0.0976, 0.6414], ["Br", "8f", 0.1309, 0.4136, 0.6238]], "relaxed_in": "r²SCAN+U+rVV10 (U = 1.7 eV on Mn)", "starting_structure": "a calculated one from the Alexandria database"}, "values": {"curie_temperature_K": 158, "mean_field_temperature_K": 185, "curie_weiss_temperature_K": 185, "model_keeps_the_order": true, "magnon_bandwidth_meV": 32, "mean_spins_with_what_they_induce_μB": {"Mn": 4.0}, "chief_couplings": [{"pair": "Mn–Mn", "distance_Å": 6.6, "neighbours": 2, "J_meV": 3.72}, {"pair": "Mn–Mn", "distance_Å": 6.76, "neighbours": 2, "J_meV": 3.55}, {"pair": "Mn–Mn", "distance_Å": 6.84, "neighbours": 2, "J_meV": 2.94}, {"pair": "Mn–Mn", "distance_Å": 7.65, "neighbours": 2, "J_meV": 3.18}, {"pair": "Mn–Mn", "distance_Å": 8.73, "neighbours": 4, "J_meV": 2.61}, {"pair": "Mn–Mn", "distance_Å": 11.8, "neighbours": 2, "J_meV": 1.24}]}, "ground_state": {"method": "r²SCAN+U+rVV10", "program": "dft", "energy_above_hull_meV_per_atom": 52, "magnetic_order": "ferrimagnetic"}, "notes_on_the_results": {"notes": ["An oxide or a halide without a gap is often a false metal, whose couplings can be far from the real crystal's.", "In this calculation it is a metal. The moment on Cu (0.24 μB) counts as induced, and not as a spin. Induced moments are by Hirshfeld's partitioning.", "All of one atom's couplings add up to: Mn +47.9 meV. The model fades them out between 12 and 24 Å, and each sum is of the faded ones, though the chief couplings are given whole.", "In the model this order is stable against every small turn, so no spiral, canting or other order lies lower.", "The magnons are from linear spin-wave theory without anisotropy, and the stiffness D of ħω = Dq² is 290 meV Å², the geometric mean of three principal values that run from 210 to 390. That is an exchange stiffness A of 1.8 pJ/m. But the long waves depend too much on distant couplings for that to be given as a value. The higher magnons would be broadened by the electrons' spin flips.", "The response is on a k-mesh of 196 points, with a smearing of 0.1 eV.", "A metal's distant couplings converge slowly. In our test on 142 metals of up to 16 atoms, by the force theorem, a k-mesh 1.5 times as fine, with the couplings faded out by 36 Å, changed the mean-field temperature by a median 1%. It changed those stiffnesses and magnon speeds that we would give as values by a median 3%, and one in ten by over 14%, and it reversed the order's stability against small turns in 9 of the metals.", "The remaining notes are on the crystal's structure and ground state.", "The crystal comes out as a metal with its U, which suits insulators: a U favours moments, and an order of charges or orbitals that would open a gap can be missed."]}, "run_times": {"this_property": ["r²SCAN single point (20 atoms, 30 k-points, spin-polarised, light settings): 23 s on 16 vCPUs (AMD EPYC).", "r²SCAN single point with exchange couplings (20 atoms, 196 k-points, spin-polarised): 11 min on 16 vCPUs (Intel Xeon).", "UppASD, classical Heisenberg Monte Carlo temperature scan with the model's ground state and spin waves (2 spins and 228 couplings per cell, supercells of some thousands of spins): 1.9 min on 2 vCPUs (Intel Xeon).", "Together these used 3.0 vCPU-hours."]}}